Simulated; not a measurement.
{"formula": "Zn2InPN4", "space_group": "Pmn2_1", "property": "surface energy and band edges", "of": {"face": "(1 2 0)", "termination": "Zn, with N at 0.15 Å, In (out of InN) at 0.28 Å, N (out of InN) at 0.50 Å and ZnPN2 at 1.30 Å beneath it as cut"}, "method": {"name": "r²SCAN on a slab, with HSE06 for the band edges that are marked so", "program": "dft", "known_error": "In our tests on ten faces, ionisation energies were on average 0.4 eV off in HSE06 and 0.8 in r²SCAN, and up to 1.1 and 1.7 too low (MgO), and seven faces' affinities 0.3 and 0.4 eV off on average, and up to 0.9 and 1.2; the surface energy is untested."}, "notes": ["The band edges are the crystal's own, and leave out the face's states in the gap.", "The cut isn't flat, but goes round some atoms.", "The cut breaks 11.0 Zn–N (2.02 to 2.05 Å) and 2.8 In–N (2.16 Å) bonds per nm², for the two new faces together.", "The slab is bare and stoichiometric. A learned potential (PET-OMat) chose its cut and starting positions, from which r²SCAN relaxed it, with its middle held. A reconstruction may have been missed.", "The remaining notes are on the crystal's structure and ground state.", "The gap in r²SCAN is typically 20 to 30% too narrow, by our tests."], "structure": {"cell": {"a": 6.389, "b": 5.513, "c": 5.226}, "sites": [["Zn", "4b", 0.2477, 0.1694, 0], ["In", "2a", 0, 0.3476, 0.4986], ["P", "2a", 0, 0.6806, 0.0015], ["N", "2a", 0, 0.3912, 0.9101], ["N", "2a", 0, 0.6958, 0.3169], ["N", "4b", 0.2095, 0.8222, 0.8866]], "relaxed_in": "r²SCAN", "starting_structure": "a calculated one from the Alexandria database", "slab": {"atoms": 112, "thickness_A": 17.7, "surface_cell": {"a": 5.23, "b": 13.92, "gamma": 90.0}}}, "values": {"surface_energy_J_per_m2": 1.42, "ionisation_energy_eV": 5.1, "electron_affinity_eV": 3.25, "ionisation_energy_hse06_eV": 5.59, "electron_affinity_hse06_eV": 2.78, "gap_at_face_eV": 1.73, "filled_surface_states_above_valence_top_eV": 0.12, "tensile_surface_stress_averaged_over_directions_N_per_m": -0.2, "outer_atoms_move_out_from_slab_middle_A": {"Zn": -0.25}}, "ground_state": {"method": "r²SCAN", "program": "dft", "energy_above_hull_meV_per_atom": 0, "magnetic_order": "none"}, "run_times": {"this_property": ["The learned potential PET-OMat, first guess at the structure, which DFT may not use (16 atoms): 8 s on 4 vCPUs (AMD EPYC).", "The learned potential PET-OMat, screening and relaxations of candidate slabs, 3 runs (at most 128 atoms): from 1.7 min (1 face) to 13 min (13 faces) on 16 vCPUs (AMD EPYC), summing to 18 min.", "r²SCAN relaxation in a fixed cell, 6 runs (cell with vacuum): from 17 s (32 atoms, 12 k-points, 5 steps) to 2.0 min (112 atoms, 8 k-points, 6 steps) on 16 vCPUs (AMD EPYC), summing to 4.8 min.", "r²SCAN single point, 6 runs: from 14 s (16 atoms, 80 k-points) to 43 s (32 atoms, 16 k-points, cell with vacuum) on 4 vCPUs (AMD EPYC), summing to 2.5 min.", "r²SCAN single point, 6 runs (cell with vacuum): from 21 s (48 atoms, 16 k-points) to 67 s (112 atoms, 8 k-points) on 16 vCPUs (AMD EPYC), summing to 3.8 min.", "r²SCAN single point with band energies, 3 runs (cell with vacuum): from 45 s (48 atoms, 16 k-points, bands at 22 k-points) to 3.0 min (112 atoms, 8 k-points, bands at 18 k-points) on 16 vCPUs (AMD EPYC), summing to 5.2 min.", "r²SCAN single point with band energies (16 atoms, 54 k-points, bands at 1 k-point): 9 s on 4 vCPUs (AMD EPYC).", "HSE06 single point with band energies (16 atoms, 54 k-points, bands at 2 k-points): 28 s on 16 vCPUs (AMD EPYC).", "HSE06 single point, 3 runs (cell with vacuum): from 2.1 min (32 atoms, 6 k-points) to 64 min (80 atoms, 3 k-points) on 16 vCPUs (AMD EPYC), summing to 77 min.", "Together these used 29 vCPU-hours.", "These runs were for 3 cuts of its faces together."]}}